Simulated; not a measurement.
{"formula": "YRuRhGa2", "space_group": "I-4m2", "property": "relaxed structure and formation energy", "method": {"name": "r²SCAN", "program": "dft", "known_error": "On alloys and other crystals with few anions or none in our tests, it missed measured formation enthalpies by 0.05 eV per atom and volumes by 1.5% on average. Its competing phases and elements may have used any of our builds. Put on one zero, their energies agreed within 0.13 meV per atom in nine of ten, but about one magnetic run in fifty ended in another state."}, "notes": ["A learned potential took the relaxation's first steps, and DFT finished it. No distortion of lower symmetry was looked for, except any that an order of spins or orbitals brings, so the crystal may be unstable against one.", "The hull is built from a list of measured and predicted phases of these elements, in the same method. Most of those were relaxed by a learned potential and then loosely by DFT, which in a few left the potential's cell as it was.", "In our tests the cohesive energies of 22 transition metals missed by 0.4 eV per atom on average, and a compound carries its elements' errors in proportion.", "The states at the Fermi level are averaged over about 0.1 eV.", "The formation energy is relative to hcp Y (ferromagnetic in r²SCAN, unlike the real metal; the moments lower that metal by about 40 meV per Y atom), hcp Ru, fcc Rh and α-Ga.", "Our list of phases has no other structure of this formula, so none was compared."], "values": {"formation_energy_eV_per_atom": -0.691, "energy_above_hull_meV_per_atom": 24, "cohesive_energy_eV_per_atom": 5.0, "band_gap_eV": 0.0, "states_at_fermi_level_per_eV_per_atom": 0.25, "unenhanced_sommerfeld_coefficient_mJ_per_K2_per_mol_of_atoms": 0.58, "density_g_per_cm3": 8.08, "volume_Å3_per_atom": 17.78, "magnetic_order": "none", "dimensions_of_bonding": 3, "is_polar": false, "nearest_neighbours_Å": {"Rh–Ga": 2.43, "Ru–Ga": 2.43, "Y–Ru": 3.21}, "neighbours": {"Y": "4 Ru at 3.21 Å, 4 Rh at 3.21 Å and 10 Ga (8 at 3.32 and 2 at 3.46 Å)", "Ru": "4 Ga at 2.43 Å, 4 Rh at 3.07 Å and 4 Y at 3.21 Å", "Rh": "4 Ga at 2.43 Å, 4 Ru at 3.07 Å and 4 Y at 3.21 Å", "Ga": "2 Ru at 2.43 Å, 2 Rh at 2.43 Å, 1 Ga at 2.52 Å and 5 Y (4 at 3.32 and 1 at 3.46 Å)"}, "lowest_mixture_of_other_formulas": [{"formula": "Y2Ru5Ga9", "space_group": "I4/mmm", "share_of_atoms": 0.4, "formation_energy_eV_per_atom": -0.569, "structure_is_by_analogy": true}, {"formula": "YRhGa", "space_group": "Pnma", "share_of_atoms": 0.3, "formation_energy_eV_per_atom": -0.943, "structure_is_from": "the Materials Project"}, {"formula": "Y2Rh4Ga3", "space_group": "Cmce", "share_of_atoms": 0.225, "formation_energy_eV_per_atom": -0.909, "structure_is_from": "OQMD"}, {"formula": "Ru", "share_of_atoms": 0.075}], "energy_above_that_mixture_meV_per_atom": 24}, "structure": {"cell": {"a": 4.34, "c": 9.439}, "sites": [["Y", "2a", 0, 0, 0], ["Ru", "2c", 0, 0.5, 0.25], ["Rh", "2d", 0, 0.5, 0.75], ["Ga", "4e", 0, 0, 0.3664]], "relaxed_in": "r²SCAN", "before_relaxation": {"source": "a calculated one from the Alexandria database", "space_group": "I-4m2", "cell": {"a": 4.364, "c": 9.557}, "sites": [["Y", "2a", 0, 0, 0], ["Ru", "2c", 0, 0.5, 0.25], ["Rh", "2d", 0, 0.5, 0.75], ["Ga", "4e", 0, 0, 0.3678]]}}, "notes_on_the_results": {"notes": ["No lower state came from starting with parallel or opposed spins.", "It has no gap, as the valence and conduction bands overlap, by at least 0.61 eV."]}, "run_times": {"relaxation_and_ground_state": ["The learned potential PET-MAD, first guess at the structure, which DFT may not use (5 atoms): 10 s on 4 vCPUs (Intel Xeon).", "r²SCAN single point, 11 runs: from 7 s (5 atoms, 400 k-points, light settings) to 35 s (10 atoms, 216 k-points, spin-polarised, light settings) on 4 vCPUs (AMD EPYC), summing to 2.5 min.", "r²SCAN single point (10 atoms, 256 k-points, spin-polarised, light settings): 17 s on 16 vCPUs (AMD EPYC).", "r²SCAN relaxation (5 atoms, 432 k-points, 5 steps): 15 s on 4 vCPUs (AMD EPYC).", "r²SCAN single point with band energies, 2 runs (5 atoms, 600 k-points): 9 s (bands at 7 k-points) and 20 s (bands at 210 k-points) on 4 vCPUs (AMD EPYC).", "r²SCAN single point with band energies (5 atoms, 600 k-points, bands at 726 k-points): 17 s on 16 vCPUs (AMD EPYC).", "Together these used 23 vCPU-minutes."]}}